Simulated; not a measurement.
{"formula": "Sr5W3O14", "space_group": "Cc", "property": "spin–orbit splittings at the band edges", "method": {"name": "r²SCAN with spin–orbit coupling", "program": "dft", "known_error": "In our tests on 11 semiconductors with no atom heavier than tellurium, r²SCAN's split-off energies were typically 5% under the measured ones (in Carrier and Wei, arXiv:cond-mat/0403409), while its gaps are usually too narrow, and its spin splittings have had only one test against measurement (Sakano et al., arXiv:1205.3005)."}, "notes": ["The bands, and so the gap, were made self-consistent with spin–orbit coupling, with no atom moved.", "Coordinates of k are in the reciprocal axes of the conventional cell.", "The remaining notes are on the crystal's structure and ground state.", "The crystal's structure is within 0.1 Å of space group Aea2.", "The gap in r²SCAN is typically 20 to 30% too narrow, by our tests."], "structure": {"cell": {"a": 10.821, "b": 10.727, "c": 10.876, "beta": 89.99}, "sites": [["Sr", "4a", 0, 0.0003, 0], ["Sr", "4a", -0.0001, 0.5004, 0.0533], ["Sr", "4a", 0.0041, 0.2516, 0.278], ["Sr", "4a", 0.2417, 0.2637, 0.5362], ["Sr", "4a", 0.241, 0.2364, 0.0174], ["W", "4a", 0.2428, 0.4916, 0.7743], ["W", "4a", 0.2428, 0.0086, 0.779], ["W", "4a", 0.484, 0.25, 0.2766], ["O", "4a", 0.0111, 0.2049, 0.6122], ["O", "4a", 0.011, 0.2952, 0.941], ["O", "4a", 0.1266, 0.1275, 0.8214], ["O", "4a", 0.1267, 0.3724, 0.7321], ["O", "4a", 0.1522, 0.431, 0.4026], ["O", "4a", 0.1528, 0.0682, 0.1505], ["O", "4a", 0.1703, 0.3878, 0.168], ["O", "4a", 0.1709, 0.1121, 0.3854], ["O", "4a", 0.336, 0.39, 0.8854], ["O", "4a", 0.3364, 0.1103, 0.6681], ["O", "4a", 0.3531, 0.4316, 0.6521], ["O", "4a", 0.3535, 0.0695, 0.9011], ["O", "4a", 0.3748, 0.1286, 0.2324], ["O", "4a", 0.3746, 0.3712, 0.3209]], "relaxed_in": "r²SCAN", "starting_structure": "a calculated one from the Materials Project"}, "values": {"r²SCAN_gap_without_the_coupling_eV": 2.84, "r²SCAN_gap_with_the_coupling_eV": 2.79, "valence_top_at": "zone-boundary point k = (1, 0, 0)", "conduction_bottom_at": "near k = (0, 0.08, 0)", "valence_spin_splitting_meV": 0, "valence_spin_splitting_coefficient_α_eV_Å": "under 0.05", "conduction_spin_splitting_meV": 22, "conduction_spin_splitting_coefficient_α_eV_Å": 0.23}, "ground_state": {"method": "r²SCAN", "program": "dft", "energy_above_hull_meV_per_atom": 65, "magnetic_order": "none"}, "notes_on_the_results": {"notes": ["Without the coupling, neither edge is a threefold level that lies clear of the other bands, so no split-off energy is given.", "Spins at the valence edge: the band's two branches lie within 1 meV of each other. Near the zone-boundary point k = (1, 0, 0) they have no splitting that is linear in k, or one with a coefficient under 0.05 eV Å.", "Spins at the conduction edge: the band's two branches lie 22 meV apart. The edge lies 0.049 Å⁻¹ from Γ, where time reversal makes them meet, and 3.5 meV lower than the band there. Near Γ they part by 2αk, with a linear coefficient α of 0.23 eV Å along [0 1 0] and next to nothing across it. The spins keep mostly to one axis, along [0 0 1]. Their component along it makes up 99% of their squared length, with each direction of k weighted by its splitting squared. Rashba's pattern makes up 39% of the spins' squared length, with the same weights."]}, "run_times": {"this_property": ["r²SCAN+SOC single point with band energies (44 atoms, 18 k-points, with a search for the band edges over many further k-points): 5.2 min on 16 vCPUs (AMD EPYC)."]}}